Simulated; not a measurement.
{"formula": "Ta2NbAu", "space_group": "Cmmm", "property": "plasma frequency and Fermi velocity", "method": {"name": "r²SCAN", "program": "The DFT code and BoltzTraP2 26.3.1", "known_error": "In our tests on 28 metals, its plasma frequencies missed the measured ones by 13% in the median and were mostly too high, most of all in the magnets Fe and FeSn, at 1.7 and 2.6 times the measured."}, "notes": ["BoltzTraP2 interpolated the bands from 3200 irreducible k-points. The sums over the Fermi surface are at 300 K, without spin–orbit coupling. The plasma frequency is Drude's, unscreened. All electrons are taken to have one mean free path λ, which isn't calculated. Correlations that make electrons heavier are left out."], "values": {"plasma_frequency_eV": 5.44, "rms_fermi_velocity_1e5_m_per_s": 5.36, "resistivity_times_mean_free_path_1e-16_ohm_m2": 9.68, "lowest_plasma_frequency_eV": 4.21, "highest_plasma_frequency_eV": 6.3, "resistivity_times_mean_free_path_along_best_axis_1e-16_ohm_m2": 6.68, "resistivity_times_mean_free_path_along_worst_axis_1e-16_ohm_m2": 18.4}, "structure": {"cell": {"a": 3.479, "b": 4.43, "c": 9.19}, "sites": [["Ta", "4k", 0, 0, 0.252], ["Nb", "2b", 0.5, 0, 0], ["Au", "2c", 0.5, 0, 0.5]], "relaxed_in": "r²SCAN", "starting_structure": "a calculated one from the Alexandria database"}, "ground_state": {"method": "r²SCAN", "program": "dft", "energy_above_hull_meV_per_atom": 70, "magnetic_order": "none"}, "notes_on_the_results": {"notes": ["The plasma frequency is 6.30 eV along a, 5.59 along b and 4.21 along c, with a root mean square of 5.44. On their own k-mesh, these sums have 0.70 states per eV and atom at the Fermi level.", "The resistivity times λ is 6.68 × 10⁻¹⁶ Ω m² along a, 9.46 along b and 18.4 along c, with a harmonic mean of 9.68."]}, "run_times": {"this_property": ["r²SCAN single point with band energies, 5 runs (4 atoms, 576 k-points): from 12 s (bands at 187 k-points) to 33 s (bands at 500 k-points) on 4 vCPUs (Intel Xeon), summing to 1.8 min.", "r²SCAN single point with band energies, 3 runs (4 atoms, 576 k-points): from 6 s (bands at 1,600 k-points) to 20 s (bands at 1,237 k-points) on 16 vCPUs, summing to 38 s.", "BoltzTraP2, band interpolation and Boltzmann transport, 3 runs (4 atoms, 5 bands): from 12 s (187 irreducible k-points) to 24 s (1,237 irreducible k-points) on 4 vCPUs (AMD EPYC), summing to 49 s.", "BoltzTraP2, band interpolation and Boltzmann transport (4 atoms, 5 bands, 3,200 irreducible k-points): 37 s on 32 vCPUs (AMD EPYC).", "Together these used 40 vCPU-minutes."]}}